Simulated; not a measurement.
{"formula": "C8H6Cl2HgN4", "space_group": "P2/c", "property": "spin–orbit splittings at the band edges", "method": {"name": "r²SCAN with spin–orbit coupling", "program": "dft", "known_error": "In our tests on 11 semiconductors with no atom heavier than tellurium, r²SCAN's split-off energies were typically 5% under the measured ones (in Carrier and Wei, arXiv:cond-mat/0403409), while its gaps are usually too narrow, and its spin splittings have had only one test against measurement (Sakano et al., arXiv:1205.3005)."}, "notes": ["The bands, and so the gap, were made self-consistent with spin–orbit coupling, with no atom moved.", "The crystal has an inversion, which with time reversal keeps every level twofold, so no band's spins are split.", "Coordinates of k are in the reciprocal axes of the conventional cell.", "The remaining notes are on the crystal's structure and ground state.", "The gap in r²SCAN+rVV10 is typically 20 to 30% too narrow, by our tests."], "values": {"r²SCAN_gap_without_the_coupling_eV": 2.76, "r²SCAN_gap_with_the_coupling_eV": 2.73, "valence_top_at": "Γ", "conduction_bottom_at": "zone-boundary point k = (0.5, 0.5, 0)", "valence_spin_splitting_meV": 0, "valence_spin_splitting_coefficient_α_eV_Å": 0, "conduction_spin_splitting_meV": 0, "conduction_spin_splitting_coefficient_α_eV_Å": 0}, "structure": {"cell": {"a": 10.122, "b": 3.717, "c": 12.96, "beta": 90.19}, "sites": [["Hg", "2e", 0, 0.1091, 0.25], ["C", "4g", 0.241, 0.1007, 0.5801], ["C", "4g", 0.3197, 0.0244, 0.242], ["C", "4g", 0.4446, 0.0948, 0.7136], ["C", "4g", 0.4577, 0.2165, 0.6121], ["N", "4g", 0.2193, 0.0212, 0.1753], ["N", "4g", 0.357, 0.2194, 0.5455], ["H", "4g", 0.1576, 0.1058, 0.5275], ["H", "4g", 0.2993, 0.1266, 0.319], ["H", "4g", 0.4484, 0.3206, 0.9158], ["Cl", "4g", 0.0911, 0.4077, 0.8785]], "relaxed_in": "r²SCAN+rVV10", "starting_structure": "a measured one from the Crystallography Open Database"}, "ground_state": {"method": "r²SCAN+rVV10", "program": "dft", "energy_above_hull_meV_per_atom": 270, "magnetic_order": "none"}, "notes_on_the_results": {"notes": ["Without the coupling, neither edge is a threefold level that lies clear of the other bands, so no split-off energy is given.", "The remaining notes are on the crystal's structure and ground state.", "The crystal's relaxation began in space group P-1 with 42 atoms in the primitive cell, and ended within 0.03 Å of the higher symmetry of space group P2/c."]}, "run_times": {"this_property": ["r²SCAN single point, 2 runs (42 atoms): 10 s (20 k-points) and 14 s (80 k-points) on 16 vCPUs (AMD EPYC).", "r²SCAN single point with band energies, 2 runs (42 atoms, 20 k-points): 11 s (bands at 39 k-points) and 23 s (bands at 76 k-points) on 16 vCPUs (AMD EPYC).", "r²SCAN+SOC single point with band energies (42 atoms, 20 k-points, with a search for the band edges over many further k-points): 25 s on 16 vCPUs (AMD EPYC).", "Together these used 22 vCPU-minutes."]}}